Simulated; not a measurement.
{"property": "capture of carriers at a defect's level", "host": "polar orthorhombic HfO₂", "formula": "HfO2", "space_group": "Pca2_1", "defect": "Sr on a site of Hf", "symbol": "Sr_Hf", "level": "(-1/-2)", "series": ["Capture at the levels of Sr_Hf in polar orthorhombic HfO₂", "Capture at the (-1/-2) level of Sr_Hf in polar orthorhombic HfO₂, alone and with a neighbouring defect", "Capture at the (-1/-2) level of defects on a site of Hf in polar orthorhombic HfO₂", "Capture at the (-1/-2) level of Sr on a cation's site, in several hosts"], "method": "Every value is calculated by DFT, and not measured, in our plane-wave PAW DFT code. Each is under its method's name: the screened hybrid HSE06; DD-r²SCAN, which is r²SCAN with a share of 1/ε∞ = 0.212 of unscreened exact exchange; the middle-range hybrid HISS; or plain r²SCAN, whose gap is too narrow. The cell has 144 sites, on r²SCAN's lattice, with one mean-value k-point and smooth cutoffs centred on 510 eV (HSE06 and HISS) and 540 eV (DD-r²SCAN and r²SCAN). Each charge's start came from a search of many sites, shapes and spins in r²SCAN and HSE06, on an earlier build. HSE06 relaxed those starts. To find two states that a downhill path joins, one charge's structure is then given the other charge and relaxed. Each method relaxed both states at those spins, and followed each along the line through the minima, with closed shells kept unpolarised. Lower electronic states were searched for at both minima's structures, and not at the other points. The points take a looser SCF tolerance than the default, which moved a test's energy by under 0.2 meV. Where the carrier leaves its orbital on the defect, the difference of the two curves is extended as a straight line. Levels have Kumagai and Oba's correction (Phys. Rev. B 89, 195205), and count from that method's own band edges. The ions beyond the cell are added, as a second vibration that a point charge displaces, to the relaxation energies, Huang–Rhys factors, light, barriers and cross-sections. Cross-sections follow Alkauskas, Yan and Van de Walle (Phys. Rev. B 90, 075202), on each method's anharmonic curves. All take HSE06's electron–phonon coupling with the bands within 26 meV of the edge, uncorrected for the cell's charge, and a point charge's Sommerfeld factor at HSE06's harmonic mean mass. That analysis is by our own code. There is no spin–orbit coupling, dispersion term, vibrational entropy or narrowing of the gap by vibrations.", "lab_check": {"result": "This kind missed most of the marks that were set before it was compared with measurements. Only its levels passed. The figures are HSE06's, mostly for Si, Ge and GaN, and no gate oxide or silicon nitride was checked.", "levels": "Passed in HSE06 and DD-r²SCAN, and missed in the other two. 55 of 57 were found, and missed by 0.13 eV on average (10% of the gap), and by up to 0.67. DD-r²SCAN's missed by 0.13, HISS's by 0.18 and r²SCAN's by 0.28. Differences within a host missed by 0.14 eV, which is 90% of their mean size, though those over 0.2 eV had the right sign in 93% of pairs. The only three in oxides (Ga₂O₃ and ZnO) were all about 0.4 eV too shallow (34 to 71% of their depth). HSE06's gaps of GaN and AlN are 8% too narrow, and the other hybrids' 5 to 16% too wide. Oxides' gaps may be further off.", "relaxation_energies": "Missed. 20 were too large by 0.17 eV on average (53% of the measured mean), as an offset and not a factor, and the other hybrids' were larger still. In GaN about 0.07 eV of that comes from how the measured ones are defined. Changes within a host were good to 28%, and those over 0.1 eV had the right sign in 96% of pairs. Ten phonon energies were 37% too low, largely as they leave out the ions beyond the cell.", "light": "Missed. All 16 energies were too low, by 0.45 eV on average (17%; DD-r²SCAN's missed by 12% and HISS's by 11%) and by up to 1.3 in ZnO, though changes over 0.2 eV within a host all had the right sign. Ten widths in GaN were within 11% on average, but their order was unreliable.", "cross_sections": "Missed badly. 30 of 44 got a value. The 16 that release under three times their relaxation energy were off by a median factor of 10, and by up to 10⁵. The other 14 were off by a median factor of about 6,000, and by up to 10¹⁰ or more, nearly all too low, as were all 7 at attractive centres.", "barriers": "Missed. The cross-sections' own had a value for only 11, which missed by 0.02 eV on average, or as much as their size. Of the 16 classical barriers on the curves, 8 were under 0.1 eV, and the rest were 0.12 to 2.3 eV. So a high barrier or a small cross-section here doesn't show that the real capture is slow."}, "known_error": "A random sample, of 69 levels of 25 defects, was repeated in HSE06 in a cell about twice as large, at one k-point. In gaps over 2 eV the levels moved by 0.3% of the gap on average, the relaxation energies by 1.5% of their mean and the barriers by 5% of theirs. In narrower gaps those were 1.3%, 7% and 27%, the last mostly in a few cases. Cross-sections typically moved under twofold, but at worst by over 10⁵ (in Ge). By the later, fuller set of those repeats, about one in nine distances between the minima, and one in seven Huang–Rhys factors, moved by 10% or more. Searching 26 crossings in all coordinates changed their barriers by about 20% of their mean, and lowered 5 by over 0.1 eV. In a small cell, VASP's HSE06 repeated 172 sums of the two relaxation energies to 0.3% of their mean in the wider gaps, and to 0.5% in the narrower. In one more it ended in another electronic state, and was 55% higher. A barrier that rests on an extended curve is rough. Searching 61 defects again, with three times the random moves, found a lower state at 7 of their 183 stable charges (4%).", "definitions": "Q is the mass-weighted distance along the straight line from the higher charge's minimum (x = 0) to the lower's (x = 1). A charge's relaxation energy is its energy at the other's structure above its own minimum. Its phonon energy is from the cell's curvature along Q about that minimum, and its Huang–Rhys factor counts the phonons in its relaxation. A barrier on the curves is the least classical energy at which the two states meet, with the carrier at its band's edge. Tunnelling or a crossing off the line can make a real activation energy far lower, and a repulsive centre's field adds to it. Marcus's is (released − λ)²/4λ, for the mean relaxation energy λ, where the two are within twofold. A capture is inverted if it releases more than the final charge's relaxation energy. Light's energies are vertical ones, between the level and that band's edge. They're given where they lie in the gap and both charges keep the carrier on the defect, and don't show that it glows. A width is at half height, for a Gaussian. It takes one vibration along the line for all those in the cell, and so is narrower than they would give wherever soft and stiff ones both take part. A cross-section is for direct capture by many phonons alone, into one final structure, and is the coefficient over √(3kT/m), with the density-of-states mass. It leaves out capture through excited or hydrogen-like states, other vibrations, Auger capture and light, so a real one can be far larger. The carrier is taken to be in its band, though many oxides trap holes by themselves. A host's atom between the sites, with an empty site beside it, has sometimes just swung aside by about 1 Å, with its bonds whole. A small v is a vacancy.", "notes_with_values_in_HSE06_unless_they_name_another_method": ["Some of these results are doubtful; see the notes after them."], "band_gap_eV": {"HSE06": 6.09, "DD-r²SCAN": 6.88, "HISS": 6.97, "r²SCAN": 4.94}, "level_above_valence_band_eV": {"HSE06": 1.09, "DD-r²SCAN": 1.5, "HISS": 1.56, "r²SCAN": 0.43}, "distance_between_the_minima_u½Å": {"HSE06": 3.38, "DD-r²SCAN": 3.38, "HISS": 3.4, "r²SCAN": 3.1}, "longest_move_of_an_atom_Å": {"HSE06": 0.25, "DD-r²SCAN": 0.25, "HISS": 0.25, "r²SCAN": 0.22}, "part_of_each_relaxation_energy_from_ions_beyond_the_cell_eV": 0.29, "states": [{"charge": -1, "net_spin_μB": 1, "structure_in_HSE06": "One Sr lies on a 7-fold site of Hf, with 8 O at 2.31 to 3.05 Å.", "relaxation_is_a_rough_one_from_an_extended_curve_in": "HSE06, DD-r²SCAN and r²SCAN", "relaxation_energy_eV": {"HSE06": 1.23, "DD-r²SCAN": 1.34, "HISS": 1.43, "r²SCAN": 0.9}, "phonon_energy_meV": {"HSE06": 29, "DD-r²SCAN": 30, "HISS": 31, "r²SCAN": 25}, "Huang_Rhys_factor": {"HSE06": 36.0, "DD-r²SCAN": 39.0, "HISS": 40.0, "r²SCAN": 28.0}}, {"charge": -2, "net_spin_μB": 0, "structure_in_HSE06": "One Sr lies on a 7-fold site of Hf, with 8 O at 2.25 to 3.08 Å.", "relaxation_energy_eV": {"HSE06": 1.64, "DD-r²SCAN": 1.68, "HISS": 1.75, "r²SCAN": 1.36}, "phonon_energy_meV": {"HSE06": 31, "DD-r²SCAN": 31, "HISS": 32, "r²SCAN": 30}, "Huang_Rhys_factor": {"HSE06": 48.0, "DD-r²SCAN": 48.0, "HISS": 49.0, "r²SCAN": 39.0}}], "electron_capture": {"reaction": "Sr_Hf(-1) + e⁻ → Sr_Hf(-2)", "centre": "repulsive", "energy_released_eV": {"HSE06": 5.0, "DD-r²SCAN": 5.37, "HISS": 5.41, "r²SCAN": 4.5}, "barrier_rests_on_an_extended_curve_in": "DD-r²SCAN", "Marcus's_barrier_eV": {"HSE06": 2.21, "DD-r²SCAN": 2.48, "HISS": 2.3, "r²SCAN": "over 2.5"}, "emitted_light_eV": {"HSE06": 3.36, "DD-r²SCAN": 3.7, "HISS": 3.66, "r²SCAN": 3.14}, "its_width_at_0_K_eV": {"HSE06": 0.63, "DD-r²SCAN": 0.63, "HISS": 0.65, "r²SCAN": 0.6}, "absorbed_light_that_frees_the_carrier_eV": {"HISS": 6.83}, "doubts_on_the_cross_section": "In HSE06 the capture releases over three times its relaxation energy, where one vibration gives far too little, and other routes usually take over.", "direct_multiphonon_cross_section_at_300_K_cm²": {"HSE06": "under 1e-24", "DD-r²SCAN": "under 1e-24", "HISS": "under 1e-24", "r²SCAN": "under 1e-24"}, "in_HSE06": {"coupling_eV_per_u½Å": 0.017, "coupling_taken_at": "Sr_Hf(-1)", "Sommerfeld_factor_at_300_K": 0.011}}, "hole_capture": {"reaction": "Sr_Hf(-2) + h⁺ → Sr_Hf(-1)", "centre": "attractive", "energy_released_eV": {"HSE06": 1.09, "DD-r²SCAN": 1.5, "HISS": 1.56, "r²SCAN": 0.43}, "barrier_rests_on_an_extended_curve_in": "HSE06, DD-r²SCAN, HISS and r²SCAN", "barrier_on_the_curves_eV": {"HSE06": 0.0, "DD-r²SCAN": 0.01, "HISS": 0.0, "r²SCAN": 0.07}, "Marcus's_barrier_eV": {"HSE06": 0.02, "DD-r²SCAN": 0.0, "HISS": 0.0, "r²SCAN": 0.11}, "emitted_light_eV": {"HISS": 0.14}, "absorbed_light_that_frees_the_carrier_eV": {"HSE06": 2.73, "DD-r²SCAN": 3.18, "HISS": 3.31, "r²SCAN": 1.79}, "doubts_on_the_cross_section": "A value over 1.2e-14 cm² passes what s-wave scattering allows at 300 K, so it only shows that the capture is very fast.", "direct_multiphonon_cross_section_at_300_K_cm²": {"HSE06": 1.5e-13, "DD-r²SCAN": 1.5e-13, "HISS": 1.7e-13, "r²SCAN": 1.4e-14}, "its_range_among_the_hybrids_in_decades": 0.1, "in_HSE06": {"coupling_eV_per_u½Å": 0.014, "coupling_taken_at": "Sr_Hf(-1)", "Sommerfeld_factor_at_300_K": 21.0, "coefficient_at_300_K_cm³_per_s": 9.4e-07, "cross_section_cm²": {"150 K": 3.4e-13, "450 K": 8.8e-14}, "its_activation_energy_near_300_K_eV": -0.03}}, "agreement_between_methods": {"the_level_lies": {"in the gap's lower half": "HSE06, DD-r²SCAN, HISS and r²SCAN"}, "the_lower_barrier_on_the_curves_is": {"the hole's": "HSE06, DD-r²SCAN, HISS and r²SCAN"}, "the_electron's_capture_is": {"inverted": "HSE06, DD-r²SCAN, HISS and r²SCAN"}, "the_hole's_capture_is": {"not inverted": "HSE06 and r²SCAN", "inverted": "DD-r²SCAN and HISS"}, "range_of_λ_among_the_hybrids_as_percent_of_its_mean": 10}, "atoms_in_HSE06": {"orbital_that_takes_the_carrier": "By Löwdin's projections at x = 0.5 and one k-point, which can make like atoms differ, it has 51% on O2 (mostly p) and 27% on O8 (mostly p), and 9% on the half of the atoms that is furthest from the defect.", "bonds_and_near_distances_that_change_most_Å_from_-1_to_-2": ["O2–O8 2.08 → 2.41", "Hf3–O8 2.177 → 2.062", "O9–Hf2 2.154 → 2.268", "Hf2–O2 2.087 → 1.981", "Hf1–O10 2.050 → 2.141", "Hf1–O2 2.087 → 2.002", "Sr1–O2 2.325 → 2.247"], "columns": "atom | place at x = 0, in Å from the defect's middle | move to x = 1, in Å | moments at x = 0 and 1, in μB | Bader charges likewise", "nearest_atoms": ["Sr1 | 0.00 0.00 0.00 | -0.02 0.05 0.01 | 0.04 0.00 | 1.60 1.59", "O2 | 0.81 -2.04 -0.78 | 0.06 0.22 -0.09 | 0.56 0.00 | -1.00 -1.37", "O3 | -1.97 -1.00 -0.88 | -0.02 0.01 0.01 | 0.00 0.00 | -1.37 -1.36", "O4 | -0.68 -0.92 2.12 | -0.01 0.01 0.01 | 0.00 0.00 | -1.36 -1.37", "O5 | 1.60 1.22 -1.38 | 0.01 0.02 0.00 | 0.00 0.00 | -1.39 -1.38", "O6 | -1.37 1.54 1.33 | -0.02 0.03 0.02 | 0.01 0.00 | -1.38 -1.39", "O7 | -1.28 1.60 -1.37 | -0.01 0.02 -0.01 | 0.00 0.00 | -1.40 -1.40", "Hf1 | 2.65 -2.60 0.04 | -0.12 -0.01 -0.10 | 0.00 0.00 | 2.77 2.77", "Hf2 | 0.19 -2.62 -2.68 | 0.07 0.03 0.10 | 0.00 0.00 | 2.75 2.76", "O8 | 1.48 -3.94 -1.26 | 0.01 -0.16 -0.04 | 0.33 0.00 | -1.19 -1.39", "O9 | -1.34 -3.56 -3.86 | 0.00 -0.01 0.02 | 0.00 0.00 | -1.40 -1.40", "O10 | 3.96 -3.59 1.27 | -0.02 0.02 -0.03 | 0.00 0.00 | -1.40 -1.41", "Hf3 | 2.91 -4.94 -2.57 | -0.02 0.00 0.00 | 0.02 0.00 | 2.77 2.77"]}, "curves_in_HSE06": {"columns": "x | Q in u½Å | the cell's energy in eV above its own minimum, of Sr_Hf(-1) | of Sr_Hf(-2). Brackets mark a point that the curve leaves out, as one charge's electrons are changing their state there or before it, and a dash one that wasn't obtained.", "points": ["-1.38 | -4.65 | 2.607 | (7.896)", "-1.03 | -3.48 | 1.413 | 5.815", "-0.69 | -2.34 | 0.615 | 4.003", "-0.36 | -1.21 | 0.158 | 2.538", "0.00 | 0.00 | 0.000 | 1.346", "0.25 | 0.85 | 0.070 | 0.747", "0.50 | 1.69 | 0.263 | 0.327", "0.75 | 2.54 | 0.546 | 0.081", "1.00 | 3.38 | (0.839) | 0.000", "1.33 | 4.49 | (0.999) | 0.136", "1.69 | 5.72 | – | 0.595", "2.07 | 6.99 | – | 1.396", "2.46 | 8.32 | – | 2.597"]}, "host_crystal": {"primitive_cell_Å": ["0.0000 5.0301 0.0000", "0.0000 0.0000 5.0588", "5.2461 0.0000 0.0000"], "supercell_matrix": [[-2, 1, -1], [1, -2, -1], [-1, -2, 1]], "nearest_image_Å": 12.4, "means_over_directions_in_r²SCAN": {"optical_permittivity": 4.71, "static_permittivity": 21.6, "mean_longitudinal_optical_phonon_meV": 81}, "masses_of_one_band_and_valley_in_HSE06": {"electron": {"density_of_states": 1.9, "harmonic_mean": 1.8}, "hole": {"density_of_states": 3.5, "harmonic_mean": 1.9}}}, "notes_on_the_results": {"notes_with_values_in_HSE06_unless_they_name_another_method": ["Sr_Hf(-1) is never the lowest charge (a negative U), by at least 0.10 eV: 0 and -2 are equal at 1.19 eV from the valence band's edge."]}, "run_times": ["HSE06 relaxation and search for lower electronic states in our DFT code, 3 runs (144 atoms): 29 to 31 s each on one H100.", "HSE06 in our DFT code: both charges' relaxations, the points of both curves, and the searches for lower electronic states (144 atoms): 267 s on one H100.", "HSE06 relaxation of the perfect supercell, and band edges in the primitive cell, in our DFT code (144 atoms): 20 s on one H200.", "HSE06 electron–phonon couplings with the band edges in our DFT code (144 atoms): 204 s on one H100.", "DD-r²SCAN in our DFT code: both charges' relaxations, the points of both curves, and the searches for lower electronic states (144 atoms): 295 s on one H100.", "DD-r²SCAN relaxation of the perfect supercell, and band edges in the primitive cell, in our DFT code (144 atoms): 23 s on one H200.", "HISS in our DFT code: both charges' relaxations, the points of both curves, and the searches for lower electronic states (144 atoms): 287 s on one H100.", "HISS relaxation of the perfect supercell, and band edges in the primitive cell, in our DFT code (144 atoms): 46 s on one H200.", "r²SCAN in our DFT code: both charges' relaxations, the points of both curves, and the searches for lower electronic states (144 atoms): 1,176 s on 32 vCPUs (AMD EPYC 9755).", "r²SCAN relaxation of the perfect supercell, and band edges in the primitive cell, in our DFT code (144 atoms): 34 s on 32 vCPUs (AMD EPYC)."]}